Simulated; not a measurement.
{"formula": "MnGeAsO", "space_group": "P4/nmm", "property": "orbital make-up of the electronic states", "method": {"name": "r²SCAN+rVV10, with Löwdin's projections of the states", "program": "our DFT code", "known_error": "In our tests on 61 crystals, our DFT code and VASP agreed within 0.05 eV on a centre and 1 point on a share nine times in ten, but another choice of orbitals often changes a share by 10 to 60% of itself, and typically moves a centre by 0.1 eV, or by 0.3 for an early metal's d and 0.7 for a metal's p."}, "notes": ["Our DFT code projects the states on free atoms' orbitals, made orthogonal by Löwdin's method, and our own script averages over energy, so counts and shares are approximate.", "A shell's centre is the mean energy of the middle 80% of its filled states, over all its element's atoms, and its marks are the means around their 10% and 90% points. Its count includes its share of the bonds, so a formally empty shell has one too.", "What a shell has below the lowest energy that is counted, as in the 2s bands of N, O and F, is left out, so its count can be short.", "Energies are from the Fermi level, and states are counted down to −12 eV, or −17 for Ge 4s and As 4s. A shell may have gaps between its marks, so its centre is a mean and needn't be a level. Weight in a distant band can pull a mark far out, and the centre too.", "Densities of states are of both spins, and are converged to about 5%, except beside narrow peaks and in dips. Those at the Fermi level are averaged over about 0.1 eV, so beside a steep edge they take in its tail.", "The rest of the states lies in shells that aren't named, such as most elements' outer s, or in no orbital, as between the atoms. Most metals' empty p shells aren't projected on, so their neighbours' counts and shares take in part of that weight.", "The remaining notes are on the crystal's structure and ground state.", "r²SCAN+rVV10 can give a metal moments that are too large, or that the real one lacks, and can choose the wrong order."], "caution": "The crystal's structure or ground state is in some doubt; see the notes after the results.", "structure": {"origin_choice": 2, "cell": {"a": 3.622, "c": 10.066}, "sites": [["Mn", "2a", 0.75, 0.25, 0], ["Ge", "2c", 0.25, 0.25, 0.3981], ["As", "2c", 0.25, 0.25, 0.8354], ["O", "2b", 0.75, 0.25, 0.5]], "relaxed_in": "r²SCAN+rVV10", "starting_structure": "a calculated one from the Open Quantum Materials Database"}, "values": {"filled_shells": {"Mn 3d": {"electrons_per_atom": 5.7, "centre_eV": -2.58, "lower_mark_eV": -4.2, "upper_mark_eV": -0.6}, "Ge 4s": {"electrons_per_atom": 1.6, "centre_eV": -5.78, "lower_mark_eV": -9.5, "upper_mark_eV": -0.7}, "Ge 4p": {"electrons_per_atom": 1.3, "centre_eV": -4.01, "lower_mark_eV": -7.3, "upper_mark_eV": -0.9}, "As 4s": {"electrons_per_atom": 1.8, "centre_eV": -10.26, "lower_mark_eV": -11.3, "upper_mark_eV": -4.6}, "As 4p": {"electrons_per_atom": 3.7, "centre_eV": -2.37, "lower_mark_eV": -4.6, "upper_mark_eV": -0.5}, "O 2p": {"electrons_per_atom": 4.9, "centre_eV": -4.8, "lower_mark_eV": -8.6, "upper_mark_eV": -1.8}}, "states_at_the_fermi_level_per_eV_per_atom": 0.37, "mean_states_per_eV_per_atom_in_ranges_from_the_fermi_level": {"−1.5 to 0 eV": 0.64, "−0.3 to 0 eV": 0.44, "0 to 0.3 eV": 0.32, "0 to 1.5 eV": 0.27}, "shares_at_the_fermi_level_percent": {"Mn 3d": 51, "As 4p": 25, "Ge 4s": 8, "O 2p": 7, "Ge 4p": 3, "As 4s": 1, "the rest": 4}, "states_at_the_fermi_level_per_eV_per_atom_of_its_element": {"Mn 3d": 0.76, "Ge 4s": 0.12, "Ge 4p": 0.044, "As 4s": 0.01, "As 4p": 0.37, "O 2p": 0.11}}, "ground_state": {"method": "r²SCAN+rVV10", "program": "our DFT code", "energy_above_hull_meV_per_atom": 471, "magnetic_order": "antiferromagnetic"}, "notes_on_the_results": {"notes": ["Within 1.5 eV of the Fermi level the density of states, per eV and atom and averaged over about 0.1 eV, is highest (0.94) at −0.60 eV. It stays above half of that from −1.88 to −0.23 eV, which reaches beyond those 1.5 eV. Within 1.5 eV of the Fermi level it is lowest (0.11) at +1.05 eV.", "The remaining notes are on the crystal's structure and ground state.", "The crystal's relaxation moved far from the starting structure.", "Another structure of this formula, one from OQMD in space group P4/nmm too but with its atoms arranged differently, lies 130 meV per atom below the crystal."]}, "run_times": {"this_property": ["Our DFT code, r²SCAN+rVV10 single point with density of states (8 atoms, 400 k-points, 2,268-point k-mesh for the density of states, spin-polarised): 62 s on 16 vCPUs (AMD EPYC)."]}}